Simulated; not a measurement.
{"formula": "GdAu2(SO4)4", "space_group": "C2/m", "property": "refractive index and optical absorption", "method": {"name": "r²SCAN by independent particles, moved to HSE06's gap, without excitons, local fields, phonons or spin–orbit coupling", "program": "dft", "known_error": "We have no test on magnets, and in our tests on 54 other crystals with direct gaps over 1.2 eV, it missed the refractive index measured below the gap by 3% on average."}, "notes": ["The onsets share the error of HSE06's gap. We have no test on such magnets, and in our tests on 44 magnetic insulators of 3d metals HSE06 missed the measured gap by 0.7 eV on average.", "Coordinates of k are in the reciprocal axes of the conventional cell.", "The remaining notes are on the crystal's structure and ground state.", "r²SCAN can choose the wrong magnetic order, or give one to a crystal that really has none."], "caution": "Some of these results are doubtful; see the notes after them.", "structure": {"cell": {"a": 8.914, "b": 8.913, "c": 8.607, "beta": 108.51}, "sites": [["Gd", "2a", 0, 0, 0], ["Au", "2c", 0, 0, 0.5], ["Au", "2d", 0, 0.5, 0.5], ["S", "8j", 0.1715, 0.2512, 0.7415], ["O", "8j", 0.0241, 0.3497, 0.6789], ["O", "8j", 0.1409, 0.1594, 0.8682], ["O", "8j", 0.1854, 0.1584, 0.6035], ["O", "8j", 0.1879, 0.1555, 0.1996]], "relaxed_in": "r²SCAN", "starting_structure": "a guess, made by putting other elements into another crystal's structure, and relaxing or resizing it with learned potentials"}, "values": {"refractive_index_at_long_wavelengths": 1.83, "electronic_permittivity": 3.34, "refractive_index_at_589_nm": 1.97, "refractive_index_at_589_nm_by_polarisation": {"at 12° from a": 1.71, "at 30° from c": 2.02, "along b": 2.15}, "birefringence_at_long_wavelengths": 0.214, "birefringence_at_589_nm": 0.439, "abbe_number": null, "onset_of_direct_absorption_at_1_per_μm_eV": 2.1, "onset_above_band_gap_eV": 0.12, "onset_of_direct_absorption_at_10_per_μm_eV": 3.98, "direct_absorption_at_589_nm_per_μm": 1.2, "efficiency_of_an_ideal_solar_cell_0.5_μm_thick_by_direct_absorption_percent": 4.4}, "ground_state": {"method": "r²SCAN", "program": "dft", "energy_above_hull_meV_per_atom": 0, "magnetic_order": "ferromagnetic", "kind_of_order_is_decided_in_this_method": false}, "notes_on_the_results": {"notes": ["Every transition is moved up by 1.21 eV, which makes the least direct gap 2.08 eV, as in HSE06. The band gap in HSE06 is 1.98 eV, and without phonons nothing is absorbed between the two.", "The transition across r²SCAN's least direct gap, at the zone-boundary point k = (0.5, 0.5, −0.5), is weak: its Kane energy 2|p|²/m is 0.02 eV, as a mean over polarisations. The first transition at that point whose mean Kane energy is 1 eV or more lies 2.10 eV higher.", "Some polarisation reaches 1 per μm at 2.08 eV, but from 2.26 to 3.57 eV none does, and only at 3.94 eV do they all. The first polarisation lies along b and the last at 22° from a, 90° apart. In between, the strongest absorption falls back to 0.00 per μm, at 2.42 eV.", "Up to 9 eV, the mean ε₂, smoothed by 0.1 eV, has peaks of 4.6 at 4.3 eV, 1.7 at 5.9 eV and 1.5 at 7.4 eV.", "Light of 589 nm lies above the direct gap, so the index there is the real part of a complex one, which we haven't tested and which can change fast with the wavelength. The mean index rises by 0.0134 from 656 to 486 nm, for an Abbe number of 72.4, which doesn't count, since the crystal absorbs at or near those wavelengths.", "Sunlight (AM1.5G) offers 15.1 mA/cm² above the band gap of 1.98 eV, of which a film 500 nm thick on a mirror, with no reflection at its front, absorbs 2.9 by direct transitions. With only the radiative loss of a perfect absorber with that gap, a film's efficiency would be 4.4%. That is as uncertain as the absorption near the edge.", "The shift exceeds the gap that it corrects, so the strength of the absorption near the edge is uncertain. Where that absorption is strong, the index is uncertain too, even at long wavelengths. In a magnet one shift for all transitions is crude, and those within an ion's own shell, which colour many such crystals, are missing. Local fields, which are strong in a molecule or a molecular ion, would lower the index most along its bonds, and can halve the birefringence. If p, d or f levels of Au form a band edge, spin–orbit coupling mixes them, which can brighten a weak or forbidden transition, though not one that parity forbids, and can shrink the spread between polarisations. r²SCAN misplaces the f levels of Gd, so the transitions from or to them are unreliable.", "A weaker band lies below the main absorption, and the onset at 1 per μm may be either's.", "The remaining notes are on the crystal's structure and ground state.", "The magnetic order is undecided, since the lowest states are too close to rank with confidence.", "Without a U, the gap in r²SCAN of a compound with moments on an open d shell can be several times too narrow."]}, "run_times": {"this_property": ["HSE06 single point with band energies (23 atoms, 30 k-points, bands at 6 k-points, spin-polarised): 76 s on 16 vCPUs (Intel Xeon).", "r²SCAN single point with independent-particle optics (23 atoms, 144 k-points, 72-point k-mesh for the optics, 174 bands, k·p interpolation between the k-points, spin-polarised): 1.8 min on 16 vCPUs (Intel Xeon).", "r²SCAN single point with independent-particle optics (23 atoms, 144 k-points, 1 k-point for the optics, 42 empty bands, spin-polarised): 64 s on 16 vCPUs (Intel Xeon).", "Together these used 66 vCPU-minutes."]}}